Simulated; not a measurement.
{"formula": "WMoPt2", "space_group": "Pmm2", "property": "relaxed structure and formation energy", "method": {"name": "r²SCAN", "program": "our DFT code", "known_error": "On alloys and other crystals with few anions or none in our tests, it missed measured formation enthalpies by 0.05 eV per atom and volumes by 1.5% on average. Its competing phases and elements may have used any of our builds. Put on one zero, their energies agreed within 0.13 meV per atom in nine of ten, but about one magnetic run in fifty ended in another state."}, "notes": ["A learned potential took the relaxation's first steps, and DFT finished it. No distortion of lower symmetry was looked for, except any that an order of spins or orbitals brings, so the crystal may be unstable against one.", "The values with spin–orbit coupling rest on a further run, with no atom moved. All the others leave it out. In our tests on six compounds, our DFT code and VASP differed by 0.01 eV per atom on average in the coupling's effect on the formation energy.", "The hull is built from a list of measured and predicted phases of these elements, in the same method. Most of those were relaxed by a learned potential and then loosely by DFT, which in a few left the potential's cell as it was.", "In our tests the cohesive energies of 22 transition metals missed by 0.4 eV per atom on average, and a compound carries its elements' errors in proportion.", "The states at the Fermi level are averaged over about 0.1 eV.", "A label such as Pt1 counts that element's sites, in the structure's order.", "The formation energy is relative to bcc W, bcc Mo and fcc Pt.", "Our list of phases has no other structure of this formula, so none was compared."], "values": {"formation_energy_eV_per_atom": -0.299, "energy_above_hull_meV_per_atom": 6, "cohesive_energy_eV_per_atom": 6.54, "band_gap_eV": 0.0, "states_at_fermi_level_per_eV_per_atom": 0.65, "unenhanced_sommerfeld_coefficient_mJ_per_K2_per_mol_of_atoms": 1.53, "density_g_per_cm3": 18.31, "volume_Å3_per_atom": 15.19, "magnetic_order": "none", "formation_energy_with_spin_orbit_eV_per_atom": -0.287, "band_gap_with_spin_orbit_eV": 0.0, "states_at_fermi_level_with_spin_orbit_per_eV_per_atom": 0.66, "dimensions_of_bonding": 3, "is_polar": true, "nearest_neighbours_Å": {"Mo–Mo": 2.73, "Pt–Pt": 2.73, "W–W": 2.73}, "neighbours": {"W": "2 W at 2.73 Å, 2 Mo at 2.76 Å and 8 Pt (4 at 2.77, 2 at 2.82 and 2 at 2.84 Å) [anticuboctahedron]", "Mo": "2 Mo at 2.73 Å, 2 W at 2.76 Å and 8 Pt (4 at 2.76 and 4 at 2.83 Å) [anticuboctahedron]", "Pt1": "4 Pt (2 at 2.73 and 2 at 2.76 Å), 4 Mo at 2.76 Å and 4 W (2 at 2.82 and 2 at 2.84 Å) [anticuboctahedron]", "Pt2": "4 Pt (2 at 2.73 and 2 at 2.76 Å), 4 W at 2.77 Å and 4 Mo at 2.83 Å [anticuboctahedron]"}, "lowest_mixture_of_other_formulas": [{"formula": "MoPt", "space_group": "Pmma", "share_of_atoms": 0.5, "formation_energy_eV_per_atom": -0.348, "structure_is_from": "the Materials Project"}, {"formula": "WPt2", "space_group": "Immm", "share_of_atoms": 0.375, "formation_energy_eV_per_atom": -0.348, "structure_is_from": "the Materials Project"}, {"formula": "W", "share_of_atoms": 0.125}], "energy_above_that_mixture_meV_per_atom": 6}, "structure": {"cell": {"a": 2.734, "b": 4.481, "c": 4.957}, "sites": [["W", "1a", 0, 0, 0], ["Mo", "1b", 0, 0.5, 0.325], ["Pt", "1c", 0.5, 0, 0.4983], ["Pt", "1d", 0.5, 0.5, 0.8244]], "relaxed_in": "r²SCAN", "before_relaxation": {"source": "a calculated one from the Open Quantum Materials Database", "space_group": "Pmm2", "cell": {"a": 2.76, "b": 4.502, "c": 4.953}, "sites": [["W", "1a", 0, 0, 0], ["Mo", "1b", 0, 0.5, 0.3279], ["Pt", "1c", 0.5, 0, 0.4979], ["Pt", "1d", 0.5, 0.5, 0.8275]]}}, "notes_on_the_results": {"notes": ["No lower state came from starting with parallel or opposed spins."]}, "run_times": {"relaxation_and_ground_state": ["The learned potential PET-MAD, first guess at the structure, which DFT may not use (4 atoms): 17 s on 4 vCPUs (AMD EPYC).", "Our DFT code, r²SCAN single point, 12 runs: from 8 s (4 atoms, 540 k-points, light settings) to 26 s (8 atoms, 256 k-points, spin-polarised, light settings) on 4 vCPUs (AMD EPYC), summing to 3.3 min.", "Our DFT code, r²SCAN relaxation (4 atoms, 600 k-points, 6 steps): 19 s on 4 vCPUs (AMD EPYC).", "Our DFT code, r²SCAN relaxation (4 atoms, 3,520 k-points, 5 steps): 22 s on 16 vCPUs (AMD EPYC).", "Our DFT code, r²SCAN single point with band energies (4 atoms, 672 k-points, bands at 558 k-points): 20 s on 4 vCPUs (AMD EPYC).", "Our DFT code, r²SCAN single point with density of states (4 atoms, 2,592 k-points): 34 s on 4 vCPUs (AMD EPYC).", "Our DFT code, r²SCAN+SOC single point with density of states (4 atoms, 2,592 k-points): 33 s on 16 vCPUs (AMD EPYC).", "Together these used 34 vCPU-minutes."]}}